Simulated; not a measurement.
{"formula": "Ag3BiCd2O6", "space_group": "C2/m", "property": "point defect", "of": {"defect": "Bi on Cd's site"}, "method": {"name": "HSE06 supercell at one k-point, with the atoms held where r²SCAN left them after a search in PBEsol, and corrected for its size", "program": "VASP 6.6.1, with our DFT code for the band gap and the permittivities, and pydefect 0.10.1 for the correction", "known_error": "This sort of defect wasn't checked systematically, but donors' levels deeper than 0.1 eV were 0.3 eV from measured ones on average, and anion vacancies' 0.5 eV; those tests had no host whose gap r²SCAN closes."}, "notes": ["Charges from +3 to +1 were calculated, in a supercell of 48 atoms whose images lie 9.5 Å apart. There, at one mean-value k-point, away from Γ, VASP relaxed eight defect structures with PBEsol, and then, with r²SCAN, the best at each charge that the defect held. A relaxation stops, often at its first step in the second functional, once it is predicted to gain under 4 meV more in the first or 8 meV in the second, and that gain is counted. One that runs out of steps may have up to 50 meV left. The size correction (after Kumagai and Oba) uses a static permittivity of 7.0 to 9.0 by axis, from our DFT code's perturbation theory with r²SCAN. That functional gives this crystal next to no gap, so the permittivity is a rough one, from a coarse k-mesh that avoids the points of high symmetry, and with the response to a field in HSE06.", "VASP then ran HSE06 on one of the defect's structures and on the perfect cell, with the atoms held. Those are the states that were stable in r²SCAN or might become so, and the hybrid hasn't tested any other charge. The valence-band top is the perfect cell's highest level, moved by r²SCAN's step from its k-point to the true top, and the gap of 0.8 eV is HSE06's by our DFT code.", "Only the nearest neighbours are listed, so longer bonds may be left out.", "The values leave out spin–orbit coupling.", "The remaining notes are on the crystal's structure and ground state.", "r²SCAN puts Cu's and Ag's filled d levels too high, so such a compound's gap is typically 0.8 to 1.5 eV too narrow, and can close."], "caution": "Some of these results are doubtful; see the notes after them.", "values": {"host_band_gap_eV": 0.75, "stable_charges": [1, 0], "further_charges_may_be_stable": true, "transition_levels": [{"charges": "+1/0", "above_valence_band_eV": null, "below_conduction_band_eV": null}]}, "structure": {"cell": {"a": 5.834, "b": 10.142, "c": 6.689, "beta": 107.87}, "sites": [["Ag", "2a", 0, 0, 0], ["Ag", "4g", 0, 0.3494, 0], ["Bi", "2d", 0, 0.5, 0.5], ["Cd", "4h", 0, 0.1669, 0.5], ["O", "4i", 0.1289, 0, 0.3252], ["O", "8j", 0.0926, 0.3454, 0.325]], "relaxed_in": "r²SCAN", "starting_structure": "a guess, made by putting other elements into another crystal's structure, and relaxing or resizing it with learned potentials"}, "ground_state": {"method": "r²SCAN", "program": "our DFT code", "energy_above_hull_meV_per_atom": 0, "magnetic_order": "none"}, "notes_on_the_results": {"notes": ["As the Fermi level rises through the gap, the defect's charge goes from +1 to 0. (+1/0) isn't settled: at a charge of 0, not every starting structure settled in the search for a distortion that traps its electron. It isn't known whether the defect can turn negative.", "Counting from the valence-band top, the study from r²SCAN's energies, in the same gap, has (+1/0) not settled.", "At a charge of +1, it has 6 O at 2.27 Å, where Cd had 6 O at 2.31 Å.", "In r²SCAN the crystal's bands meet or nearly do, so its step to the valence-band top is rough."]}, "run_times": {"this_property": ["Our DFT code, r²SCAN single point (12 atoms, 48 k-points): 8 s on 4 vCPUs (AMD EPYC).", "Our DFT code, HSE06 single point with band energies, 2 runs (12 atoms, 100 k-points, bands at 5 k-points): 2.2 to 2.4 min each on 16 vCPUs (AMD EPYC).", "Our DFT code, HSE06 single point (12 atoms, 100 k-points): 90 s on 16 vCPUs (AMD EPYC).", "Our DFT code, r²SCAN single point with band energies (12 atoms, 100 k-points, bands at 4 k-points): 13 s on 4 vCPUs (AMD EPYC).", "Our DFT code, r²SCAN DFPT permittivity and Born charges with their ground state (12 atoms, 45 k-points): 2.7 min on 16 vCPUs (AMD EPYC).", "Our DFT code, HSE06 DFPT permittivity and Born charges with their ground state (12 atoms, 45 k-points): 27 min on 16 vCPUs (AMD EPYC).", "Our DFT code, r²SCAN DFPT Γ-point phonons with their ground state (12 atoms, 45 k-points): 15 min on 16 vCPUs (AMD EPYC).", "pydefect, finite-size charge corrections, 10 runs: 2 to 3 s each on 4 vCPUs (AMD EPYC), summing to 28 s.", "Its runs, timed or not, include those on the perfect crystal, and the semilocal search for the defect's structures."]}}